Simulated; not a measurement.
{"formula": "PdSn4Se3", "space_group": "Pm", "property": "relaxed structure and formation energy", "method": {"name": "r²SCAN+rVV10", "program": "dft", "known_error": "On layered crystals in our tests, it missed measured formation enthalpies by 0.08 eV per atom and volumes by 1.9% on average. Its competing phases and elements may have used any of our builds. Put on one zero, their energies agreed within 0.13 meV per atom in nine of ten, but about one magnetic run in fifty ended in another state."}, "notes": ["The values with spin–orbit coupling rest on a further run, with no atom moved. All the others leave it out.", "The hull is built from a list of measured and predicted phases of these elements, in the same method. Most of those were relaxed by a learned potential and then loosely by DFT, which in a few left the potential's cell as it was.", "In our tests the cohesive energies of 22 transition metals missed by 0.4 eV per atom on average, and a compound carries its elements' errors in proportion.", "The states at the Fermi level are averaged over about 0.1 eV.", "A label such as Sn1 counts that element's sites, in the structure's order.", "The formation energy is relative to fcc Pd (ferromagnetic in r²SCAN+rVV10, unlike the real metal; the moments lower that metal by about 10 meV per Pd atom), grey Sn and trigonal Se.", "Our list of phases has no other structure of this formula, so none was compared."], "values": {"formation_energy_eV_per_atom": -0.376, "energy_above_hull_meV_per_atom": 116, "cohesive_energy_eV_per_atom": 3.68, "band_gap_eV": 0.0, "states_at_fermi_level_per_eV_per_atom": 0.19, "unenhanced_sommerfeld_coefficient_mJ_per_K2_per_mol_of_atoms": 0.44, "density_g_per_cm3": 6.86, "volume_Å3_per_atom": 24.75, "magnetic_order": "none", "formation_energy_with_spin_orbit_eV_per_atom": -0.367, "band_gap_with_spin_orbit_eV": 0.0, "states_at_fermi_level_with_spin_orbit_per_eV_per_atom": 0.19, "dimensions_of_bonding": 2, "is_polar": true, "nearest_neighbours_Å": {"Pd–Sn": 2.65, "Sn–Se": 2.71}, "neighbours": {"Pd": "6 Sn at 2.65 to 2.91 Å [octahedron, angles 86 to 96°]", "Sn1": "1 Pd at 2.65 Å and 4 Se at 2.91 Å [SnSe₄, all to one side, with angles of 88, 89, 90 and 167°]", "Sn2": "1 Pd at 2.70 Å and 5 Se (1 at 2.71, 2 at 2.85 and 2 at 3.01 Å)", "Sn3": "5 Se (1 at 2.79, 2 at 2.91 and 2 at 2.97 Å) [2 more Se at 3.56 to 3.60 Å]", "Sn4": "2 Se at 2.75 and 3.34 Å and 4 Pd (2 at 2.90 and 2 at 2.91 Å)", "Se1 and Se3": "5 Sn at 2.71 to 2.97 Å", "Se2": "6 Sn at 2.79 to 3.34 Å"}, "shortest_distances_of_other_pairs_Å": {"Sn–Sn": 3.78}, "lowest_mixture_of_other_formulas": [{"formula": "SnSe", "space_group": "Pnma", "share_of_atoms": 0.75, "formation_energy_eV_per_atom": -0.478, "structure_is_from": "the Materials Project"}, {"formula": "PdSn", "space_group": "Pnma", "share_of_atoms": 0.25, "formation_energy_eV_per_atom": -0.533, "structure_is_from": "the Materials Project"}], "energy_above_that_mixture_meV_per_atom": 116}, "structure": {"cell": {"a": 4.124, "b": 4.065, "c": 11.997, "beta": 100.05}, "sites": [["Pd", "1a", 0, 0, 0], ["Sn", "1a", 0.1126, 0, 0.224], ["Sn", "1a", 0.8605, 0, 0.7712], ["Sn", "1b", 0.242, 0.5, 0.4989], ["Sn", "1b", 0.5082, 0.5, 0.0181], ["Se", "1a", 0.7757, 0, 0.5423], ["Se", "1b", 0.3697, 0.5, 0.7349], ["Se", "1b", 0.6257, 0.5, 0.2511]], "relaxed_in": "r²SCAN+rVV10", "before_relaxation": {"source": "a calculated one from the Open Quantum Materials Database", "space_group": "Pm", "cell": {"a": 4.159, "b": 4.139, "c": 11.965, "beta": 98.04}, "sites": [["Pd", "1a", 0, 0, 0], ["Sn", "1a", 0.1156, 0, 0.2257], ["Sn", "1a", 0.7845, 0, 0.7724], ["Sn", "1b", 0.2384, 0.5, 0.5014], ["Sn", "1b", 0.5172, 0.5, 0.02], ["Se", "1a", 0.7426, 0, 0.5417], ["Se", "1b", 0.3083, 0.5, 0.74], ["Se", "1b", 0.6277, 0.5, 0.2562]]}}, "notes_on_the_results": {"notes": ["DFT reaches this structure both by itself and after a learned potential has taken the relaxation's first steps. No distortion of lower symmetry was looked for, except any that an order of spins or orbitals brings, so the crystal may be unstable against one.", "Through its 2 to 5 Se, each Sn shares edges with 0 to 8 Sn, and corners with 5 to 9 Sn (Sn–Se–Sn 82 to 179°). That count leaves out Pd.", "The strongest bonds, judged by their lengths, form layers, and the shortest contact between those is Sn–Se at 3.56 Å.", "No moments survive from a start with parallel spins.", "Its electrons could fill whole bands, but these overlap the next by at least 1.31 eV."]}, "run_times": {"relaxation_and_ground_state": ["The learned potential PET-MAD, first guess at the structure, which DFT may not use (8 atoms): 11 s on 4 vCPUs (AMD EPYC).", "r²SCAN+rVV10 single point, 3 runs (8 atoms): from 12 s to 41 s (both of those: 50 k-points, spin-polarised) on 4 vCPUs, summing to 77 s.", "r²SCAN+rVV10 single point (8 atoms, 168 k-points, spin-polarised, light settings): 10 s on 16 vCPUs (AMD EPYC).", "r²SCAN+rVV10 relaxation, 5 runs (8 atoms): from 9 s (80 k-points, 6 steps) to 1.7 min (432 k-points, 9 steps) on 16 vCPUs, summing to 2.8 min.", "r²SCAN+rVV10 single point with band energies (8 atoms, 240 k-points, bands at 332 k-points): 13 s on 16 vCPUs (AMD EPYC).", "r²SCAN+rVV10 single point with density of states (8 atoms, 96 k-points, 768-point k-mesh for the density of states): 18 s on 16 vCPUs (Intel Xeon).", "r²SCAN+rVV10+SOC single point with density of states (8 atoms, 96 k-points, 768-point k-mesh for the density of states): 37 s on 16 vCPUs (AMD EPYC).", "Together these used 71 vCPU-minutes."]}}